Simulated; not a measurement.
{"formula": "SrAl2Te2Se2", "space_group": "Cccm", "property": "lattice thermal conductivity", "of": {"temperature_K": 600}, "method": {"name": "the phonons' Boltzmann equation with three-phonon, four-phonon and isotope scattering, and wave-like tunnelling between branches, on forces from r²SCAN+rVV10", "program": "The DFT code, phono3py 4.13 and FourPhonon 1.3, with our own scripts for the force constants", "known_error": "In our test of r²SCAN near 300 K on 7 crystals with such strongly damped phonons, it was typically a factor of 1.4 from the measured value, and mostly too low."}, "notes": ["Te and Se are ordered here on sites with like surroundings, over which a real sample may mix them at random. The conductivity is the ordered model's. Scattering by disorder is left out, so the disordered alloy's may be several times lower, above all where it mixes unlike masses.", "The conductivity is a mean over directions, for the perfect lattice as it is at 0 K, whether or not that survives to this temperature.", "The force constants were fitted to the forces in 100 randomly displaced supercells, with Born charges found by perturbation theory with r²SCAN.", "The strongest bonds set the cubic forces' share, which says little of a loosely held atom.", "The carriers' medians are weighted by the heat that each mode carries, and that of the free path needn't be the product of the other two. These medians follow whichever modes still carry the heat, so more scattering can raise them.", "The carriers' speed along a direction is only its part that way, and the figures that name no direction are of the mean.", "Branches are counted from the lowest at each wavevector.", "The phonons' mesh has 550 wavevectors, and a listed mode's share of the heat is that of all its equivalent wavevectors together. The modes nearest Γ also stand for the longer waves that the mesh misses, so their shares, and those of the lowest frequencies, depend on the mesh. The four-phonon rates are sampled at random, so the lifetime and share of a mode that is scattered mostly that way can be far off.", "Tunnelling between branches is in the conductivity, and is left out of the shares of the heat and of the medians.", "Wavevectors q are in the reciprocal axes of the conventional cell.", "The values leave out spin–orbit coupling.", "The remaining notes are on the crystal's structure and ground state.", "The gap in r²SCAN+rVV10 is typically 20 to 30% too narrow, by our tests."], "caution": "Some of these results are doubtful; see the notes after them.", "structure": {"cell": {"a": 6.496, "b": 11.502, "c": 11.281}, "sites": [["Sr", "4a", 0, 0, 0.25], ["Al", "8l", 0.0169, 0.2553, 0], ["Te", "8l", 0.2449, 0.9217, 0], ["Se", "8k", 0.25, 0.25, 0.1651]], "relaxed_in": "r²SCAN+rVV10", "starting_structure": "a calculated one, made by putting other elements into a structure from the Materials Project or the Crystallography Open Database and relaxing it with the learned potential PET-OMat"}, "values": {"conductivity_W_per_m_K": 0.62, "conductivity_by_axis_W_per_m_K": {"a": 0.98, "b": 0.44, "c": 0.44}, "isotopically_pure_conductivity_W_per_m_K": 0.62, "conductivity_in_100_nm_grains_W_per_m_K": 0.55, "conductivity_by_axis_within_one_100_nm_grain_W_per_m_K": {"a": 0.86, "b": 0.41, "c": 0.39}, "frequency_below_which_heat_is_carried_in_100_nm_grains_cm-1": {"50%": 42, "90%": 336}, "percent_of_heat_by_the_lowest_three_branches_in_100_nm_grains": 47, "lattice_thermal_diffusivity_mm2_per_s": 0.46, "isochoric_heat_capacity_MJ_per_m3_K": 1.35, "heat_carriers": {"median_free_path_nm": 4.4, "median_speed_km_per_s": 1.8, "median_lifetime_ps": 2.5, "percent_of_heat_capacity_that_carries_half_the_heat": 1.5}, "heat_carriers_along_the_best_direction": {"median_speed_km_per_s": 1.5, "median_lifetime_ps": 2.2, "percent_of_heat_capacity_that_carries_half_the_heat": 1.3}, "heat_carriers_along_the_worst_direction": {"median_speed_km_per_s": 1.7, "median_lifetime_ps": 3.3, "percent_of_heat_capacity_that_carries_half_the_heat": 0.28}, "frequency_below_which_heat_is_carried_cm-1": {"50%": 39, "90%": 321}, "percent_of_heat_by_frequency_cm-1": {"0 to 50": 62, "50 to 100": 18, "100 to 150": 7, "150 to 200": 1, "200 to 250": 0, "250 to 300": 0, "300 to 350": 6, "350 to 400": 5, "over 400": 1}, "percent_of_heat_by_branch": {"1": 13, "2": 20, "3": 20, "4": 3, "5": 8, "6": 3, "7 to 42": 33}, "modes_that_carry_the_most_heat": [{"branch": 3, "at": "q = (1/11, 0, 0)", "equivalent_wavevectors": 2, "frequency_cm-1": 21, "speed_km_per_s": 4.4, "lifetime_ps": 30, "percent_of_heat": 6.4}, {"branch": 3, "at": "q = (0, 0, 1/5)", "equivalent_wavevectors": 2, "frequency_cm-1": 21, "speed_km_per_s": 3.4, "lifetime_ps": 15, "percent_of_heat": 2.8}, {"branch": 2, "at": "q = (1/11, 0, 1/5)", "equivalent_wavevectors": 4, "frequency_cm-1": 18, "speed_km_per_s": 2.3, "lifetime_ps": 19, "percent_of_heat": 2.5}, {"branch": 2, "at": "q = (1/11, 1/5, 0)", "equivalent_wavevectors": 4, "frequency_cm-1": 16, "speed_km_per_s": 2.1, "lifetime_ps": 17, "percent_of_heat": 1.9}, {"branch": 3, "at": "q = (1/11, 0, 1/5)", "equivalent_wavevectors": 4, "frequency_cm-1": 26, "speed_km_per_s": 3.3, "lifetime_ps": 6.4, "percent_of_heat": 1.7}, {"branch": 3, "at": "q = (1/11, 1/5, 0)", "equivalent_wavevectors": 4, "frequency_cm-1": 28, "speed_km_per_s": 3.8, "lifetime_ps": 5.0, "percent_of_heat": 1.7}, {"branch": 2, "at": "q = (1/11, 1/5, 1/5)", "equivalent_wavevectors": 8, "frequency_cm-1": 20, "speed_km_per_s": 2.4, "lifetime_ps": 6.6, "percent_of_heat": 1.6}, {"branch": 1, "at": "q = (1/11, 0, 0)", "equivalent_wavevectors": 2, "frequency_cm-1": 8, "speed_km_per_s": 1.6, "lifetime_ps": 53, "percent_of_heat": 1.6}], "heat_capacity_weighted_anharmonic_linewidth_percent_of_frequency": 5.9, "cubic_forces_at_classical_thermal_displacements_percent_of_harmonic": 26, "four_phonon_percent_of_heat_carrying_phonons_scattering": 28, "tunnelling_percent_of_conductivity": 24}, "ground_state": {"method": "r²SCAN+rVV10", "program": "dft", "energy_above_hull_meV_per_atom": 27, "magnetic_order": "none"}, "notes_on_the_results": {"notes": ["The conductivity would be 34% higher without four-phonon scattering, and 1% lower in the relaxation-time approximation.", "Our own correction for the longest sound waves, which phono3py's mesh samples poorly, gives 8% of the conductivity.", "The grains' walls are taken to scatter every phonon. The conductivity in grains includes 0.15 W/(m K) of tunnelling, which was calculated again with the walls' scattering added to the modes' widths. The values by axis within one grain include tunnelling.", "Tunnelling isn't calculated again for the mean values without four-phonon scattering and with one isotope of each element, but is held at 0.15 W/(m K).", "By the fitted force constants, the lowest optical mode at Γ is 27 cm⁻¹, moving the atoms mostly along b, with 57% of its kinetic energy on Te, 26% on Se and 11% on Al; and the lowest mode of the waves that double the cell, at q = (0, 0, 1/2), is 15 cm⁻¹, moving the atoms mostly along b, with 47% of its kinetic energy on Te, 25% on Se and 18% on Sr. Under 40 cm⁻¹ the fit can be off by tens of cm⁻¹, and can hide a weak instability. A mode can be low because its atoms are heavy, so these shares needn't show which atom is held most loosely.", "At 600 K its phonons are strongly damped. Heat then also shifts their frequencies, which is left out, and can change the value by a third or more.", "A separate calculation of its harmonic spectrum, by frozen waves, found no imaginary mode at its own wavevectors."]}, "run_times": {"this_property": ["Drawing of randomly displaced supercells: 1 s on 4 vCPUs (Intel Xeon).", "r²SCAN+rVV10 single point, 104 runs: from 10 s (42 atoms, 6 k-points) to 91 s (70 atoms, 16 k-points) on 16 vCPUs (AMD EPYC), summing to 38 min.", "r²SCAN DFPT permittivity and Born charges with their ground state (14 atoms, 48 k-points, further k-points of its own for the field's response): 41 s on 16 vCPUs (AMD EPYC).", "phono3py and FourPhonon, phonon Boltzmann transport with three-phonon scattering and randomly sampled four-phonon processes, after a fit of force constants to given forces (14 atoms, 550 three-phonon q-points): 4.6 min on 16 vCPUs (AMD EPYC).", "Together these used 12 vCPU-hours."]}}